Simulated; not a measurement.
{"formula": "NaInZrBr6", "space_group": "P-31c", "property": "refractive index and optical absorption", "method": {"name": "r²SCAN+rVV10 by independent particles, moved to HSE06's gap, without excitons, local fields, phonons or spin–orbit coupling", "program": "dft", "known_error": "In our tests on 54 crystals with direct gaps over 1.2 eV, it missed the refractive index measured below the gap by 3% on average, while Abbe numbers were about a quarter too high, and absorption near the edge was often only half the measured."}, "notes": ["The onsets share the error of HSE06's gap. In our tests on 31 oxides and halides of Zn, Cd, Ga, In, Ge, Sn or Sb, HSE06's gap was nearly always narrower than the measured one, by 0.55 eV on average.", "The remaining notes are on the crystal's structure and ground state.", "The gap of a halide in r²SCAN+rVV10 is typically 25 to 35% too narrow, by our tests."], "structure": {"cell": {"a": 7.265, "c": 13.112}, "sites": [["Na", "2c", "1/3", "2/3", 0.25], ["In", "2b", 0, 0, 0], ["Zr", "2d", "2/3", "1/3", 0.25], ["Br", "12i", 0.0283, 0.3839, 0.6322]], "relaxed_in": "r²SCAN+rVV10", "starting_structure": "a calculated one from the Alexandria database"}, "values": {"refractive_index_at_long_wavelengths": 2.09, "electronic_permittivity": 4.37, "refractive_index_at_589_nm": 2.31, "refractive_index_at_589_nm_by_polarisation": {"across c": 2.29, "along c": 2.34}, "birefringence_at_long_wavelengths": 0.022, "birefringence_at_589_nm": 0.048, "abbe_number": null, "onset_of_direct_absorption_at_1_per_μm_eV": 2.5, "onset_above_band_gap_eV": 0.35, "onset_of_direct_absorption_at_10_per_μm_eV": 2.72, "direct_absorption_at_589_nm_per_μm": 0, "efficiency_of_an_ideal_solar_cell_0.5_μm_thick_by_direct_absorption_percent": 10.7}, "ground_state": {"method": "r²SCAN+rVV10", "program": "dft", "energy_above_hull_meV_per_atom": 33, "magnetic_order": "none"}, "notes_on_the_results": {"notes": ["Every transition is moved up by 0.57 eV, which makes the least direct gap 2.38 eV, as in HSE06. The band gap in HSE06 is 2.16 eV, and without phonons nothing is absorbed between the two.", "The transition across r²SCAN+rVV10's least direct gap, at Γ, is weak: its Kane energy 2|p|²/m is 0.35 eV, as a mean over polarisations (0.52 across c and 0.00 along c). That is summed over the 3 transitions within about 0.03 eV of the lowest. The first transition at that point whose mean Kane energy is 1 eV or more lies 1.71 eV higher.", "Some polarisation reaches 1 per μm at 2.45 eV, and at 2.55 eV all of them do, a spread of 0.10 eV. By axis, it is first reached at 2.45 eV across c and 2.55 eV along c.", "Up to 9 eV, the mean ε₂, smoothed by 0.1 eV, has peaks of 4.9 at 2.9 eV, 6.0 at 4.6 eV, 4.0 at 6.3 eV and 3.9 at 7.4 eV.", "The mean index rises by 0.4136 from 656 to 486 nm, for an Abbe number of 3.2, which doesn't count, since the crystal absorbs at or near those wavelengths.", "Sunlight (AM1.5G) offers 11.4 mA/cm² above the band gap of 2.16 eV, of which a film 500 nm thick on a mirror, with no reflection at its front, absorbs 6.3 by direct transitions. With only the radiative loss of a perfect absorber with that gap, a film's efficiency would be 10.7%."]}, "run_times": {"this_property": ["HSE06 single point with band energies (18 atoms, 32 k-points, bands at 1 k-point): 45 s on 32 vCPUs (Intel Xeon).", "r²SCAN+rVV10 single point with independent-particle optics (18 atoms, 48 k-points, 189 bands, k·p interpolation between the k-points): 2.0 min on 4 vCPUs (Intel Xeon).", "r²SCAN+rVV10 single point with independent-particle optics (18 atoms, 48 k-points, 1 k-point for the optics, 46 empty bands): 55 s on 4 vCPUs (Intel Xeon).", "Together these used 36 vCPU-minutes."]}}